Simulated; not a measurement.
{"material": "amorphous Hf₀.₇Nb₀.₃O₁.₈₄N₀.₂ on InGaAs₂", "family": "amorphous insulators on silicon, germanium and other cubic channels", "design": {"channel": "InGaAs2", "host": "Hf", "guest": "Nb", "share": 0.3, "nitrogen": 0.1}, "what": "one cell of amorphous Hf₀.₇Nb₀.₃O₁.₈₄N₀.₂", "formula": "Hf23Nb10N6O62", "method": "Quenched from the melt with the learned potential PET-MAD, which also gave the vibrations, and relaxed with its cell in r²SCAN (our DFT code). The gap with vibrations is from one snapshot, so its difference from the gap at rest is noisy. A gap is at Γ. It passes over one filled level for every 20 anions, and up to as many empty ones that are spread over fewer than ten atoms. The optical permittivity is from r²SCAN in VASP.", "check_against_measurements": {"summary": "This method failed its check, against internal photoemission from one group on 12 channels and photoemission from seven groups on silicon. Between channels, a change in the insulator's conduction edge over the channel's valence edge was 0.68 eV off (root mean square), where 0.5 was allowed and predicting no change gives 0.70. A change of insulator was 0.69 eV off for electrons, against 0.64, and 0.87 for holes, against 0.92. Without silica, both were about twice as far off as predicting no change. Against internal photoemission, the conduction edges of insulators other than silica lay 0.5 eV too low on silicon, on average, and 0.5 eV too high on germanium. Barriers for holes were 0.7 eV too high on average, and Al₂O₃'s and HfO₂'s on silicon 0.9 to 2.3 eV too high. Nine of the alloy channels weren't compared, SiGe among them. The channel's gap, which the barrier for electrons subtracts, is unchecked, as are the density, the permittivity and the bonds.", "properties": {}}, "caveats": ["By our own rule, a cell is partly crystallised if its cations' strongest Bragg peak is over half a perfect crystal's. Glassy ones have 0.15 to 0.4 of it, and some lie between.", "The hybrid's gaps of these glasses can miss those of real films by about 2 eV either way. Silica's is 9.9 eV against a measured 8.9 (Afanas'ev and Stesmans, 2000)."], "quench_ps": 13.8, "partly_crystallised": false, "density_g_cm3": 7.195, "optical_permittivity_zz": 4.515, "gap_ev": {"r2scan": 3.32, "hse06": 4.25, "dielectric_dependent_pbe0": 4.768, "dielectric_dependent_pbe0_with_vibrations": 4.669}, "cations": {"Hf": {"anions_around": 6.391, "median_bond_angstrom": 2.119}, "Nb": {"anions_around": 5.5, "median_bond_angstrom": 1.965}}, "largest_force_left_ev_angstrom": 0.049, "structure_from_learned_potential": {"lattice_angstrom": [[11.213, 0.0, 0.0], [0.0, 11.213, 0.0], [0.0, 0.0, 11.213]], "sites_fractional": [["O", 0.061, 0.5862, 0.8731], ["Hf", 0.3417, 0.8679, 0.142], ["Hf", 0.8831, 0.5183, 0.7623], ["Hf", 0.1183, 0.9949, 0.8746], ["O", 0.0643, 0.8118, 0.8714], ["O", 0.7904, 0.2947, 0.4245], ["O", 0.316, 0.6706, 0.1178], ["Hf", 0.3246, 0.0745, 0.4207], ["Hf", 0.8878, 0.7343, 0.5595], ["Nb", 0.1248, 0.7038, 0.7313], ["O", 0.4987, 0.7337, 0.4744], ["O", 0.8269, 0.6087, 0.9188], ["Hf", 0.9614, 0.7126, 0.979], ["Nb", 0.3286, 0.2325, 0.7102], ["O", 0.8631, 0.9079, 0.6092], ["O", 0.4432, 0.8012, 0.9888], ["O", 0.0617, 0.8109, 0.6057], ["O", 0.6767, 0.1934, 0.2161], ["Hf", 0.6013, 0.7139, 0.6322], ["N", 0.4031, 0.5058, 0.9483], ["Nb", 0.3686, 0.8593, 0.841], ["Hf", 0.2132, 0.5699, 0.0088], ["O", 0.4638, 0.042, 0.1009], ["O", 0.6819, 0.7747, 0.298], ["O", 0.875, 0.7337, 0.153], ["O", 0.3839, 0.2316, 0.3232], ["O", 0.6595, 0.8819, 0.7953], ["O", 0.0537, 0.3859, 0.5547], ["O", 0.9122, 0.1622, 0.2137], ["Hf", 0.16, 0.5241, 0.4921], ["N", 0.0082, 0.0392, 0.7332], ["O", 0.6156, 0.4912, 0.0646], ["Nb", 0.5232, 0.3762, 0.9731], ["O", 0.4228, 0.2571, 0.8707], ["O", 0.2447, 0.6144, 0.6407], ["O", 0.273, 0.9589, 0.9799], ["O", 0.8431, 0.8442, 0.9095], ["Hf", 0.3562, 0.1351, 0.9814], ["O", 0.4673, 0.1696, 0.6506], ["O", 0.0736, 0.6434, 0.1032], ["N", 0.4308, 0.2795, 0.1017], ["O", 0.0309, 0.024, 0.0247], ["Nb", 0.7462, 0.4594, 0.4658], ["O", 0.6047, 0.3872, 0.8207], ["O", 0.2142, 0.1702, 0.0907], ["O", 0.1453, 0.1711, 0.3107], ["Hf", 0.2513, 0.2999, 0.2118], ["O", 0.1748, 0.992, 0.4975], ["O", 0.4469, 0.0109, 0.8327], ["Hf", 0.7106, 0.6222, 0.2032], ["O", 0.1137, 0.6452, 0.3799], ["N", 0.9653, 0.1294, 0.4778], ["Nb", 0.7007, 0.7386, 0.8841], ["O", 0.5655, 0.6529, 0.8232], ["O", 0.7731, 0.6851, 0.7165], ["O", 0.83, 0.1152, 0.9], ["O", 0.8001, 0.5153, 0.3099], ["O", 0.9081, 0.7661, 0.3884], ["O", 0.6393, 0.8817, 0.5647], ["Hf", 0.8234, 0.9814, 0.7788], ["O", 0.2275, 0.8861, 0.7551], ["O", 0.3177, 0.3995, 0.716], ["O", 0.203, 0.4256, 0.0984], ["O", 0.4995, 0.5635, 0.6151], ["O", 0.1608, 0.8493, 0.1701], ["Hf", 0.3906, 0.5556, 0.7562], ["Hf", 0.5572, 0.8872, 0.3968], ["Hf", 0.4786, 0.5694, 0.4178], ["Nb", 0.8384, 0.1489, 0.3669], ["O", 0.6678, 0.244, 0.9862], ["Hf", 0.5418, 0.9992, 0.6722], ["O", 0.7886, 0.4388, 0.6287], ["O", 0.7521, 0.976, 0.1128], ["Hf", 0.7916, 0.137, 0.0756], ["O", 0.5341, 0.5965, 0.2419], ["Hf", 0.1114, 0.0337, 0.1859], ["O", 0.9849, 0.9346, 0.2712], ["O", 0.2778, 0.6788, 0.8487], ["Hf", 0.7303, 0.2592, 0.8165], ["O", 0.2822, 0.0018, 0.2599], ["O", 0.5902, 0.4289, 0.4384], ["Hf", 0.0438, 0.7444, 0.258], ["N", 0.0005, 0.6071, 0.6475], ["O", 0.3232, 0.5113, 0.4296], ["O", 0.2331, 0.1397, 0.8254], ["O", 0.7287, 0.6339, 0.5067], ["O", 0.4572, 0.8137, 0.7076], ["O", 0.5054, 0.0524, 0.3396], ["Nb", 0.0283, 0.9857, 0.577], ["O", 0.8729, 0.3574, 0.8321], ["O", 0.4327, 0.9744, 0.5257], ["O", 0.6545, 0.7188, 0.048], ["Hf", 0.4836, 0.6326, 0.0597], ["Nb", 0.1055, 0.2538, 0.467], ["Hf", 0.8133, 0.8853, 0.2507], ["N", 0.2435, 0.2086, 0.552], ["O", 0.1562, 0.3827, 0.3573], ["O", 0.7455, 0.0058, 0.3731], ["O", 0.453, 0.8278, 0.2638], ["O", 0.6985, 0.1035, 0.7106], ["Nb", 0.5117, 0.1645, 0.2112]]}, "structure_after_r2scan": {"lattice_angstrom": [[11.466, -0.189, 0.067], [-0.189, 11.288, -0.124], [0.067, -0.124, 10.9]], "sites_fractional": [["O", 0.0569, 0.5863, 0.8691], ["Hf", 0.3404, 0.8678, 0.1443], ["Hf", 0.883, 0.5151, 0.7606], ["Hf", 0.1248, 0.9912, 0.8708], ["O", 0.0671, 0.8099, 0.8703], ["O", 0.788, 0.2974, 0.4326], ["O", 0.3132, 0.6708, 0.1214], ["Hf", 0.3318, 0.0739, 0.4332], ["Hf", 0.8881, 0.7326, 0.561], ["Nb", 0.1222, 0.7016, 0.7277], ["O", 0.5028, 0.7316, 0.4675], ["O", 0.8247, 0.6094, 0.9173], ["Hf", 0.9605, 0.7118, 0.9763], ["Nb", 0.3332, 0.2328, 0.7079], ["O", 0.8621, 0.9068, 0.6095], ["O", 0.4417, 0.801, 0.9892], ["O", 0.057, 0.8117, 0.606], ["O", 0.6728, 0.196, 0.2253], ["Hf", 0.6033, 0.7153, 0.6266], ["N", 0.408, 0.5077, 0.948], ["Nb", 0.3668, 0.8554, 0.8418], ["Hf", 0.2088, 0.57, 0.0147], ["O", 0.4653, 0.0466, 0.1026], ["O", 0.6847, 0.7792, 0.2955], ["O", 0.8751, 0.7354, 0.1499], ["O", 0.3808, 0.2294, 0.3298], ["O", 0.6606, 0.8829, 0.8002], ["O", 0.0625, 0.3812, 0.5653], ["O", 0.9041, 0.1719, 0.2179], ["Hf", 0.1568, 0.521, 0.4872], ["N", 0.0091, 0.0376, 0.7378], ["O", 0.6179, 0.4992, 0.0641], ["Nb", 0.5252, 0.3829, 0.9718], ["O", 0.4293, 0.2579, 0.8678], ["O", 0.2408, 0.6133, 0.6378], ["O", 0.2762, 0.9551, 0.9819], ["O", 0.8484, 0.8435, 0.9042], ["Hf", 0.3646, 0.134, 0.9799], ["O", 0.4623, 0.1624, 0.6376], ["O", 0.0686, 0.6414, 0.103], ["N", 0.4357, 0.2842, 0.1057], ["O", 0.0421, 0.0158, 0.0259], ["Nb", 0.7362, 0.4601, 0.4588], ["O", 0.614, 0.3852, 0.8204], ["O", 0.2239, 0.1656, 0.0906], ["O", 0.1433, 0.1706, 0.3083], ["Hf", 0.2547, 0.2986, 0.2137], ["O", 0.1707, 0.9974, 0.4985], ["O", 0.4476, 0.0096, 0.8344], ["Hf", 0.7101, 0.6244, 0.1991], ["O", 0.0995, 0.6388, 0.3795], ["N", 0.9626, 0.1303, 0.4825], ["Nb", 0.7029, 0.7403, 0.8826], ["O", 0.5696, 0.6546, 0.8197], ["O", 0.7732, 0.6897, 0.7111], ["O", 0.8318, 0.1201, 0.9025], ["O", 0.7933, 0.5118, 0.3002], ["O", 0.9033, 0.7683, 0.3867], ["O", 0.6377, 0.8841, 0.5636], ["Hf", 0.8225, 0.9821, 0.782], ["O", 0.2314, 0.8788, 0.7504], ["O", 0.3223, 0.4005, 0.7176], ["O", 0.2086, 0.4239, 0.0996], ["O", 0.4951, 0.5653, 0.6119], ["O", 0.163, 0.8452, 0.1786], ["Hf", 0.3871, 0.5592, 0.7566], ["Hf", 0.5576, 0.8879, 0.391], ["Hf", 0.4747, 0.5644, 0.4178], ["Nb", 0.8352, 0.153, 0.3745], ["O", 0.6658, 0.244, 0.9891], ["Hf", 0.5417, 0.9982, 0.6721], ["O", 0.7847, 0.448, 0.6245], ["O", 0.7554, 0.979, 0.1123], ["Hf", 0.7847, 0.1431, 0.0812], ["O", 0.535, 0.599, 0.2435], ["Hf", 0.1212, 0.0276, 0.1892], ["O", 0.9867, 0.9382, 0.2734], ["O", 0.2747, 0.6775, 0.8541], ["Hf", 0.7313, 0.2572, 0.818], ["O", 0.288, 0.0004, 0.2678], ["O", 0.5829, 0.4244, 0.4318], ["Hf", 0.0389, 0.744, 0.2609], ["N", 0.9988, 0.6057, 0.6404], ["O", 0.3163, 0.5186, 0.4134], ["O", 0.2414, 0.135, 0.8233], ["O", 0.7213, 0.6328, 0.4989], ["O", 0.4586, 0.8086, 0.7092], ["O", 0.5068, 0.0567, 0.3469], ["Nb", 0.0251, 0.9853, 0.5762], ["O", 0.874, 0.3565, 0.8281], ["O", 0.4303, 0.9605, 0.5262], ["O", 0.6515, 0.7247, 0.0486], ["Hf", 0.4817, 0.6391, 0.0656], ["Nb", 0.1051, 0.2484, 0.4725], ["Hf", 0.8168, 0.8896, 0.2498], ["N", 0.2438, 0.2104, 0.5556], ["O", 0.1518, 0.3774, 0.3582], ["O", 0.7453, 0.0071, 0.3747], ["O", 0.4626, 0.8267, 0.2501], ["O", 0.6967, 0.1011, 0.7113], ["Nb", 0.5106, 0.1707, 0.2172]]}, "run_times": ["r²SCAN and HSE06 on the channel's crystal in our DFT code (8 atoms): 279 s on 16 vCPUs (AMD EPYC).", "melt, quench and vibrations of the glass with PET-MAD, 6 runs (101 atoms): 1,010 to 2,439 s each on 4 vCPUs (AMD EPYC, Intel Xeon).", "r²SCAN relaxation of the glass in our DFT code, 6 runs (101 atoms): 142 to 716 s each on 16 vCPUs (AMD EPYC, Intel Xeon).", "levels of the glass in our DFT code, once with HSE06 and twice with dielectric-dependent PBE0, 6 runs (101 atoms): 367 to 940 s each on 16 vCPUs (AMD EPYC, Intel Xeon).", "melt and quench of the insulator on the channel with PET-MAD, 10 runs (240 atoms): 1,214 to 1,780 s each on 16 vCPUs (AMD EPYC).", "r²SCAN relaxation of the stack in our DFT code, 10 runs (240 atoms): 435 to 1,199 s each on 16 vCPUs (Intel Xeon)."]}